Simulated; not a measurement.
{"formula": "RbCr3F9", "space_group": "P6/mmm", "property": "optical response and colour of a metal", "method": {"name": "r²SCAN+U (U = 1 eV on Cr)", "program": "dft", "known_error": "In our tests on 21 metals, its reflectance near 633 nm missed the measured one by 4 percentage points in the median, but by 19 to 28 in copper, TiN and AuAl₂, and in an earlier test by 38 in VN."}, "notes": ["The spectrum is that of independent particles, without local fields or spin–orbit coupling. The free electrons' damping isn't calculated, but taken as 0.1 eV. The transitions between bands are smeared by 0.1 eV, and their lifetimes, which would smooth peaks and dips, are left out.", "A reflectance is a flat surface's at normal incidence, and the colour is that of its mirror reflection in daylight. They and ε are means over polarisations. The film is free-standing and has that mean ε, and the sunlight is AM1.5G. The sphere is far smaller than the wavelength, and a value for a range is a mean over photon energy.", "The lowest plasmon is taken as the first energy at which ε₁ rises through zero with an ε₂ under 2, or under 5 if that zero is sharp. The strongest peak of energy loss can lie far higher.", "The remaining notes are on the crystal's structure and ground state.", "r²SCAN+U can choose the wrong magnetic order, or give one to a crystal that really has none."], "caution": "Some of these results are doubtful; see the notes after them.", "values": {"unscreened_plasma_energy_of_free_electrons_eV": 1.91, "least_unscreened_plasma_energy_over_polarisations_eV": 0.31, "polarisation_of_plasmon_and_onset": "along c", "lowest_plasmon_eV": 2.32, "interband_onset_eV": null, "width_of_clear_window_above_plasmon_eV": 5.36, "reflectance_percent": {"450 nm": 3, "550 nm": 24, "633 nm": 31, "650 nm": 31}, "permittivity_at_633_nm": {"ε1": 1.1, "ε2": 0.12}, "interband_ε2": {"0.5 eV": 0.01, "0.75 eV": 1.3, "1 eV": 2.1, "1.25 eV": 1.0, "1.5 eV": 0.27, "2 eV": 0.06, "3 eV": 0.02, "5 eV": 0.08}, "colour_CIELAB": {"L*": 53, "a*": 9, "b*": 52, "C*": 53}, "sunlight_absorbed_by_an_opaque_piece_percent": 75, "daylight_through_a_10_nm_film_percent": 99, "width_of_hyperbolic_range_eV": 1.91, "absorption_of_a_small_sphere_in_water_um2_per_um3": {"400 to 700 nm": 1.0, "700 to 1350 nm": 23}, "mean_interband_ε2_from_800_to_2500_nm": 1.1}, "structure": {"cell": {"a": 7.393, "c": 3.939}, "sites": [["Rb", "1a", 0, 0, 0], ["Cr", "3g", 0.5, 0, 0.5], ["F", "3f", 0.5, 0, 0], ["F", "6m", 0.2024, 0.4048, 0.5]], "relaxed_in": "r²SCAN+U (U = 1 eV on Cr)", "starting_structure": "a calculated one from the Alexandria database"}, "ground_state": {"method": "r²SCAN+U", "program": "dft", "energy_above_hull_meV_per_atom": 3, "magnetic_order": "ferromagnetic"}, "notes_on_the_results": {"notes": ["The free electrons' plasma energy is 1.91 eV (0.3 across c and 3.3 along c). The plasmon is given for light polarised along c, where the crystal conducts best. With the transitions between bands, the lowest plasmon lies at 2.32 eV, where that polarisation's ε₁ rises through zero and ε₂, with the free electrons' part, is 0.09. By axis, the lowest plasmons are: 0.32 eV across c and 2.32 eV along c.", "Up to 8 eV, the mean ε₂ of the transitions between bands has local peaks of 2.5 at 0.9 eV and 0.49 at 4.0 eV. For light polarised along c, the ε₂ of the transitions between bands is already over 1 at 0.3 eV, the lowest energy that is looked at, so no onset is given. But it falls under 1 higher up. Counting only energies below 5 eV, it stays there longest from 1.17 eV, and that stretch ends at 7.67 eV. It stays under 1 from the plasmon up to 7.67 eV, which is a clear window of 5.36 eV.", "At 633 nm, by axis, ε is 2.1 + 0.10i across c and −0.96 + 0.16i along c. Depending on the polarisation, it reflects 3% across c and 85% along c, a contrast of 82 points.", "Between 0.5 and 5 eV, a small sphere of it in water absorbs with its most prominent peak at 1.48 eV, where its cross-section for each volume is 106 μm² per μm³ and ε is −3.5 + 0.50i for the polarisation that absorbs most. The sphere's plasmon needs ε₁ near −3.5 and a small ε₂.", "From 0.36 eV to 2.27 eV the crystal is hyperbolic: ε₁ is negative for one polarisation and positive for another, and in both larger in size than ε₂. The loss matters least at 1.55 eV, where ε is 1.7 + 0.24i across c and −2.9 + 0.43i along c. Its lower end is set by the positive ε₁, and just beyond it ε is 0.59 + 0.72i across c. Its upper end is set by the negative ε₁, and just beyond it ε is −0.08 + 0.09i along c.", "These are the figures of the magnetic order that is given, and can change much with that order. The plasma energy and colour can be far off if the moments are false. Its free electrons move almost only along one direction. Such a metal often opens a gap by a Peierls distortion, which needs a larger cell or less symmetry than the relaxation allows.", "The remaining notes are on the crystal's structure and ground state.", "The ground state's Fermi level lies about 0.7 eV above a gap of about 1.5 eV, with 1 electron between them for every 13 atoms.", "The crystal comes out as a metal with its U, which suits insulators: a U favours moments, and an order of charges or orbitals that would open a gap can be missed."]}, "run_times": {"this_property": ["r²SCAN+U single point with independent-particle optics (13 atoms, 624 k-points, 137 bands, k·p interpolation between the k-points, spin-polarised): 34 s on 16 vCPUs (AMD EPYC)."]}}